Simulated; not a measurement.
{"formula": "TlHgCl3", "space_group": "Pnma", "property": "relaxed structure and ground state", "method": {"name": "BLYP", "program": "dft", "in_general": "The crystal is relaxed with density functional theory in a plane-wave PAW code, using BLYP, a GGA functional, with spin. DFT starts from a learned potential's guess (PET-MAD or PET-OMat) where that lies near the starting structure, and from the starting structure too where the guess goes far. A few collinear magnetic orders are tried wherever a moment survives, and the relaxation keeps the starting symmetry unless such an order lowers it. All this is at 0 K, for perfectly ordered crystals, without zero-point energy, spin–orbit coupling, a Hubbard U or long-range dispersion forces.", "caveats": ["Spin–orbit coupling, which is left out, may narrow this gap. In our tests on 202 insulators with thallium, pooled over methods from PBE and r²SCAN to hybrids and G₀W₀, it took 0.15 eV off the gap in the median, and up to 1.0."]}, "structure": {"cell": {"a": 10.805, "b": 4.735, "c": 15.195}, "sites": [["Tl", "4c", 0.0001, 0.25, 0.1353], ["Hg", "4c", 0.3316, 0.25, 0.9729], ["Cl", "4c", 0.2334, 0.25, 0.8331], ["Cl", "4c", 0.3497, 0.25, 0.5359], ["Cl", "4c", 0.4545, 0.25, 0.102]], "relaxed_in": "BLYP", "starting_structure": "a calculated one from the Materials Project", "before_relaxation": {"space_group": "Pnma", "cell": {"a": 9.248, "b": 4.37, "c": 14.073}, "sites": [["Tl", "4c", 0.048, 0.25, 0.1662], ["Hg", "4c", 0.3273, 0.25, 0.9534], ["Cl", "4c", 0.2277, 0.25, 0.7953], ["Cl", "4c", 0.3445, 0.25, 0.5162], ["Cl", "4c", 0.4571, 0.25, 0.1034]]}}, "values": {"volume_Å3_per_atom": 38.87, "density_g_per_cm3": 4.37, "formation_energy_eV_per_atom": -0.796, "band_gap_eV": 2.7, "least_direct_gap_eV": 2.7, "magnetic_order": "none"}, "notes_on_the_results": {"notes": ["Relaxed TlHgCl₃: space group Pnma, 20 atoms in the primitive cell, 38.87 Å³ per atom, 4.37 g/cm³", "Neighbours: Tl has 5 Cl (1 at 3.07, 2 at 3.24 and 2 at 3.49 Å) [1 more Cl at 4.02 Å]. Hg has 4 Cl (2 at 2.37 and 2 at 3.22 Å, the nearest two 172° apart) [HgCl₄, with angles of 90, 95 and 172°; 2 more Cl at 3.50 Å]. Cl1 has 1 Hg at 2.37 Å and 2 Tl at 3.49 Å. Cl2 has 3 Tl (1 at 3.07 and 2 at 3.24 Å) and 2 Hg at 3.22 Å. Cl3 has 1 Hg at 2.37 Å.", "The strongest bonds, judged by their lengths, form chains, and the shortest contact between those is Hg–Cl at 3.50 Å.", "DFT ends in this structure from a learned potential's guess, which lay near the starting structure.", "Formation energy: −0.796 eV per atom, from hcp Tl (space group P6_3/mmc), solid Hg (space group R-3m) and Cl₂ molecules.", "Magnetism: no moments survive from a start with parallel spins.", "Band gap (BLYP): 2.70 eV, direct, at the zone-boundary point k = (0.5, 0, 0.5). The valence bands are as high at a point near k = (0.33, 0, 0), to within 0.01 eV. Spin–orbit coupling, which is left out, may narrow this gap. In our tests on 202 insulators with thallium, pooled over methods from PBE and r²SCAN to hybrids and G₀W₀, it took 0.15 eV off the gap in the median, and up to 1.0. Here k is in the reciprocal axes of the conventional cell."]}, "run_times": {"this_calculation": ["BLYP single point (20 atoms, 16 k-points, spin-polarised): 12 s on 4 vCPUs (AMD EPYC).", "BLYP relaxation, 2 runs (20 atoms, 16 k-points): 10 s (2 steps) and 35 s (12 steps) on 4 vCPUs (AMD EPYC).", "BLYP relaxation (20 atoms, 60 k-points, 2 steps): 13 s on 16 vCPUs (Intel Xeon).", "BLYP single point with band energies (20 atoms, 16 k-points, bands at 38 k-points): 17 s on 16 vCPUs (Intel Xeon).", "BLYP single point with band energies, 3 runs (20 atoms, 16 k-points): from 9 s (bands at 10 k-points) to 13 s (bands at 19 k-points) on 4 vCPUs (AMD EPYC), summing to 34 s.", "Together these used 14 vCPU-minutes."]}}